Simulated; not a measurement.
{"film": "amorphous InGaZnO₄ of low density (5.24 g/cm³)", "defect": "a doubly ionised oxygen vacancy", "series": "Oxygen vacancies in whole cells of amorphous In–Ga–Zn oxides, from film to film", "method": "Plane-wave PAW DFT in our DFT code, at the one k-point (¼, ¼, ¼) and at the film's own fixed lattice. r²SCAN found the structures, with the middle of a smooth cutoff at 330 eV in the searches and then at 540 eV. HSE06, DD-PBE0 and HISS are single points at those structures, at 510 eV. DD-PBE0 has 1/ε∞ = 0.307 of exact exchange, by the film's calculated ε∞, and HISS is a double range-separated hybrid. An even number of electrons was relaxed without spin, and then tested for a lower magnetic state in r²SCAN, but not in the hybrids. \"HSE06, relaxed\" has each structure converged again in HSE06. The search alone was at the k-point (½, ½, ½). A site is named by the metals about its O in the perfect film. A vacancy's site is the O's place that is left over when all O are matched to those by the least movement. The vacancy was relaxed at every O, and again with each near O halfway into it. Further starts came from a learned potential, which relaxed nine hard shakes at every O, and annealed the 16 lowest sites for 16 ps at up to 900 K. The neutral vacancy was relaxed at every O and about the lowest ionised forms, with metals drawn together, but had no anneal of its own, which may raise the level. A neutral form counts only if it keeps its electrons, though one that gives them to the conduction band may lie lower. A minimum or a hop wasn't kept if its atoms that move over 0.5 Å (16 or more, for a neutral form) form a chain across the cell, and so join their own images. A glass can relax for good when it's disturbed. So at low or limiting minima the defect was undone and the film relaxed, and any gain of over 0.05 eV was added back there, and at each minimum that is nearer to that film than to the first. That test can miss a gain, so a low site may still owe some of its depth to one. It can also find a gain that a form hadn't taken, which puts that form too high. A vacancy's O was put back in its own place and in other holes, 24 of them for the lowest sites. A minimum's chain across the cell was counted from the first film. But once the search had ended, up to two refused minima of charge +2 were tested further, if they lay over 0.05 eV under the lowest and had no chain as counted from a film that had relaxed for good. Each was kept if it stayed that low after more tests for a gain, and also after allowing for its change against plain vacancies in a cell four times as large. A gain that those tests found was also added back at any kept minimum that is nearer to its film than to every earlier one. The table's energies are r²SCAN single points at 540 eV on the search's structures. An O's lowest minimum may also be one that the search for hops came upon, and the low sites were searched hardest. The cell's lowest were relaxed again at 540 eV. A linear fit of ours, of the hybrids' energies to interatomic distances, then picked any further minima of charge +2 that a hybrid might put under the lowest, and up to three of those were converged too. One was passed over if it lay in another relaxed film, or if its own or a neighbour's undoing showed a gain in r²SCAN, or by that fit one of over half its depth in a hybrid. No value is the fit's. A formation energy has the Fermi level at the same method's conduction edge, with the atoms at rest, counts O from ½O₂ and H from ½H₂, and has Kumagai and Oba's correction for a charge's images, as the mean over the cell's converged structures at that charge. The level is the Fermi level at which the lowest forms that were found at the two charges tie, wherever they lie in the cell. It's counted from that edge, so one in the gap is negative. Lengths, charges and harmonic wavenumbers are r²SCAN's. In, Ga and Zn count as bonded to O within 2.65, 2.35 and 2.5 Å, and to H within 2.45, 2.2 and 2.25. A bond to O is broken or made if it passes that by 0.15 Å on both sides.", "film's_making": "The film is modelled by 8 cubic, periodic and stoichiometric cells of 168 atoms, with no surface and no hydrogen of their own. A learned potential cooled each from a melt, at 10 K/ps from 1,900 to 700 K, in a swollen box that it then released, which left it less dense, with wider voids. r²SCAN relaxed the cells to zero pressure, though a cube keeps a shear stress of about 1 GPa, and aged them: it put a vacancy (neutral, and +2) or a proton at each O, or a hydride beside each metal atom, relaxed, undid that and relaxed again, and kept any form that was over 0.04 eV lower with no O–O or metal–metal bond. A wider search can still find lower ones. A sputtered or ALD film isn't made so, and its structure may differ.", "known_errors": "In six cells of different compositions, r²SCAN's search for the ionised vacancy went on with more starts at every O, about 65% more hops and a longer anneal at 1,000 K, which lowered the lowest site in two, by 0.05 and 0.15 eV (2 and 10% of the long-range barrier). None of those cells was of lowered density. A minimum that is nearer to several relaxed films than to the first takes the greatest of their gains, which may be too much. At the search's own sites every method takes r²SCAN's gain, which the lowest has in about a third of the cells. Some of a site's depth in a hybrid may be a gain of the film's that r²SCAN lacks. The remaining tests were of defects at single sites in such films. Forms in five compositions were relaxed again in cells eight times as large, in r²SCAN at the lower cutoff and with no new search. Some bare vacancies then gave their electrons to the band, and fell by 0.4 to 1.5 eV (30% of r²SCAN's gap or more), so the small cell can hold forms that a film wouldn't. They were all three neutral ones whose filled level lay within 0.3 eV of the conduction edge, three of 13 from there to 0.7, and seven of nine at +1 within 0.6, but none of 13 deeper forms. With electrons kept at the defect, 39 levels moved by 0.05 eV (root mean square; 4% of that gap), and 81 formation energies by 0.06, but 20 others, in which more than five atoms move over 0.5 Å, by 0.18 (15%). At the same structures, 16 r²SCAN levels differed in VASP by 0.04 eV, and 40 formation energies by 0.07 (root mean squares; 3 and 5% of the gap). From each method's conduction edge, 29 levels lay on average 0.57 eV higher in r²SCAN than in the RPA with G₀W₀'s edge, and 0.40 higher in HSE06 (19 and 14% of G₀W₀'s gap). DD-PBE0's and HISS's differed from the RPA's by 2 and 5% of it (root mean squares), though their gaps are 17% wider.", "lab_check": "We found no measured thermodynamic level or formation energy of this defect in an amorphous film, so those and their trends with composition are unchecked. In crystalline ZnO, each method makes the vacancy deep, with no stable +1 charge, as is observed. Its filled level's depth there was 32% (1.0 eV) less than its absorption peak's energy in HSE06, which misses our bar of 0.8 eV, and 9 to 11% less in DD-PBE0 and HISS. With no bar set, 53 neutral vacancies' filled levels in amorphous InGaZnO₄ were compared with the mean optical depths of states in two sorts of transistor, which were put down to vacancies only by comparison with DFT. On average HSE06's were 17 and 31% too shallow, DD-PBE0's 36 and 13% too deep, and HISS's within 15%. HSE06's gap of amorphous InGaZnO₄ is 21% under measured ones, and DD-PBE0's and HISS's are 8 to 9% over.", "cell": {"name": "cell 5", "atoms": "In24 Ga24 Zn24 O96", "side_Å": 13.19, "film's_density_g/cm³": 5.24, "defects_per_cm³": "4e+20"}, "table_in_r²SCAN": {"columns": "the O that was taken out and its metals; after a plain relaxation, the O whose place is vacant, the furthest move of an atom in Å and the energy; and the energy of the lowest minimum that was found with the first O's place vacant. Energies are in eV, over the table's lowest.", "rows": ["72 InGaZn 72 1.7 3.05 3.05", "73 In3 73 0.4 2.13 2.07", "74 InGa2 74 1.2 2.05 2.05", "75 In2GaZn 75 0.7 2.83 2.54", "76 In2Ga 94 2.5 1.42 1.82", "77 Ga2Zn 117 2.3 0.99 1.50", "78 InGaZn 78 0.6 3.49 3.10", "79 In2Ga 79 0.6 2.90 2.09", "80 InGaZn 80 1.0 2.21 1.66", "81 In2GaZn 81 0.9 2.31 2.15", "82 InGaZn 82 1.9 1.19 1.19", "83 InGaZn 139 2.8 1.26 2.85", "84 In2Zn2 84 0.7 1.29 1.23", "85 InGaZn 85 0.8 2.07 2.07", "86 InGaZn 102 2.4 1.34 0.83", "87 InGaZn 87 1.1 1.53 1.53", "88 In2Zn2 88 1.2 0.78 0.68", "89 InGaZn 89 0.6 3.30 3.28", "90 Ga2Zn 90 0.8 3.88 3.42", "91 InGaZn 91 1.1 1.87 1.82", "92 InGaZn2 92 0.9 2.62 2.62", "93 GaZn2 93 1.0 1.71 1.53", "94 In2Zn2 94 0.9 1.42 1.42", "95 In3Zn 95 1.1 1.36 1.31", "96 In2GaZn 158 2.6 1.21 none", "97 InGaZn 97 0.9 2.35 2.34", "98 InGaZn 98 1.0 0.86 0.86", "99 GaZn3 99 1.6 2.23 2.23", "100 InGaZn 100 1.1 3.24 3.24", "102 InGa2 102 0.9 1.34 0.56", "103 In3 103 0.8 1.22 1.22", "104 InGa2 104 1.0 3.73 3.73", "105 In2GaZn 105 1.1 1.78 1.55", "106 GaZn2 106 0.9 1.47 1.47", "107 In3Zn 107 0.9 1.52 1.40", "108 In3Ga 108 0.5 1.53 1.09", "109 Ga2Zn 109 0.9 3.31 3.16", "110 Zn4 110 1.1 1.74 1.38", "111 InGa2 111 1.1 1.58 1.31", "112 InGaZn 112 1.1 2.30 0.86", "113 In2Ga 113 0.6 3.75 3.75", "114 InGaZn 114 1.6 1.59 1.49", "115 In2Zn2 115 0.8 1.98 1.79", "116 In3 116 1.6 2.09 2.09", "117 GaZn2 117 0.8 0.99 0.38", "118 In2Zn2 118 0.7 2.49 2.49", "119 InZn3 119 0.7 1.58 1.54", "120 InGaZn2 120 1.5 1.55 1.54", "121 In2Zn 121 0.5 1.91 1.80", "122 In2GaZn 98 2.7 0.86 1.41", "123 InGa2 123 1.4 1.14 1.13", "124 InGaZn 124 1.5 1.65 1.65", "125 InGaZn 125 1.4 1.09 1.09", "126 In2Ga 126 0.6 3.08 1.22", "127 InGaZn 127 0.9 1.70 1.70", "128 GaZn2 128 1.5 1.72 1.72", "129 InGa2 98 1.9 1.70 1.65", "130 InGa2 130 1.1 1.33 1.20", "131 In3Ga 131 0.9 2.29 2.19", "132 Ga2Zn 132 1.2 2.15 2.04", "133 GaZn3 133 0.8 1.64 1.24", "134 Ga2Zn 134 1.0 2.51 1.89", "135 Zn3 135 0.8 1.97 1.34", "136 In2GaZn 136 0.4 2.36 2.36", "137 In2Ga2 137 1.6 2.21 2.21", "138 In2Zn2 138 0.9 2.30 2.30", "139 In3 139 0.8 1.26 0.94", "140 InGaZn 82 2.8 1.39 3.77", "141 Ga2Zn 141 1.4 1.72 1.72", "142 Ga2 142 1.0 2.41 2.16", "143 In2Zn2 143 1.5 1.51 1.05", "144 InGa2Zn 105 2.1 2.19 3.61", "145 In2Ga 145 1.1 1.66 0.91", "146 In3Ga 146 1.3 1.59 1.57", "147 In2Zn 147 1.5 0.73 0.63", "148 InGaZn 148 0.6 2.02 1.88", "149 InGaZn2 149 0.6 3.13 2.75", "150 InGaZn 150 1.4 1.74 1.69", "151 Ga2Zn 151 0.9 2.80 2.30", "152 In2Zn2 152 1.6 2.05 2.05", "153 InGa2 102 2.0 1.48 2.79", "154 In2Zn 154 0.7 1.78 0.90", "155 In2Ga 155 0.7 4.09 4.09", "156 InGa2Zn 110 3.0 1.38 none", "157 InGaZn 157 0.4 2.69 2.14", "158 In2GaZn 158 1.0 1.21 1.21", "159 InGaZn 159 1.5 0.00 0.00", "160 InGaZn 160 0.6 2.53 2.23", "161 InGaZn2 161 0.8 2.63 2.45", "162 In2GaZn 162 0.8 3.32 3.21", "163 InGa2 163 1.1 2.00 1.79", "164 In3Zn 164 0.7 1.84 1.07", "165 InGaZn 165 1.1 1.59 1.04", "166 GaZn2 166 1.3 1.66 1.66", "167 InGa2 167 1.6 1.65 0.68"], "after_a_plain_relaxation": {"mean_eV": 1.96, "standard_deviation_eV": 0.77, "mean_by_metals_eV": {"In2Zn": "1.47 at 3 sites", "GaZn2": "1.51 at 5 sites", "In3Zn": "1.58 at 3 sites", "In3": "1.68 at 4 sites", "In2Zn2": "1.73 at 8 sites", "InGa2": "1.80 at 10 sites", "In3Ga": "1.80 at 3 sites", "InGaZn": "1.92 at 25 sites", "In2GaZn": "1.99 at 8 sites", "Ga2Zn": "2.48 at 7 sites", "InGaZn2": "2.48 at 4 sites", "In2Ga": "2.82 at 6 sites"}}}, "O_whose_plain_relaxation_failed_or_spanned_the_cell": {"InGa2": 1}, "cell's_gap_eV": {"r²SCAN": 1.35, "HSE06": 2.49, "DD-PBE0": 3.74, "HISS": 3.38, "HSE06, relaxed": 2.54}, "lowest_at_charge_+2": [{"site": "O 159 (InGaZn)", "its_metals_in_the_perfect_film_(and_how_many_O_each_has)": "Ga at 1.80 Å (4 O), In at 2.06 Å (5 O), Zn at 2.19 Å (5 O)", "film's_change": {"furthest_move": "Ga by 1.53 Å", "move_over_0.5_Å": "4 Ga, 2 Zn, 8 O and 2 In", "bonds_broken": "3 In–O, 1 Ga–O and 2 Zn–O", "bonds_made": "4 In–O, 4 Ga–O and 2 Zn–O"}, "atoms_within_3.5_Å_xyz": "Zn 0.80 -0.42 -1.94; O 1.79 1.02 -1.17; O -1.20 -0.63 -2.00; In -2.62 -0.25 -0.45; O 0.64 -2.37 1.23; O -2.38 1.58 0.57; O 1.25 -2.25 -1.55; Ga 2.99 0.94 0.21; O 3.14 -0.90 0.57; Ga 2.22 -2.51 0.18", "formation_energy_eV": {"r²SCAN": 1.91, "HSE06": 2.08, "DD-PBE0": 3.12, "HISS": 3.0, "HSE06, relaxed": 2.12}, "notes": ["Here or in a minimum beside it the film itself has relaxed for good, for which 0.16 eV, from the search, was added to every method's energy."]}], "lowest_at_charge_0,_from_216_starts": [{"site": "O 159 (InGaZn)", "trapped_electrons": {"of_the_highest_filled_level": "Ga with 3 O has 19% (and gains 0.62 e), In with 3 O has 17% (and gains 0.57 e)", "closest_of_those_metals": "Ga–In at 2.63 Å, against 3.33 in the perfect film"}, "film's_change": {"furthest_move": "In by 0.57 Å", "move_over_0.5_Å": "1 In", "bonds_broken": "1 In–O"}, "atoms_within_3.5_Å_xyz": "Ga 0.89 -1.25 0.20; In -1.55 -0.28 0.05; Zn 0.76 -0.25 -2.33; O -1.20 -0.36 -2.12; O 1.99 0.95 -1.38; O 2.58 -0.75 0.77; O 1.14 -2.04 -1.58; O -2.47 1.56 0.53; Ga 2.95 1.00 0.18; O 0.75 -2.76 1.26", "formation_energy_eV": {"r²SCAN": 2.78, "HSE06": 2.49, "DD-PBE0": 2.55, "HISS": 2.74, "HSE06, relaxed": 2.49}}, {"site": "O 95 (In3Zn)", "trapped_electrons": {"of_the_highest_filled_level": "In with 4 O has 23% (and gains 0.70 e), In with 4 O has 15% (and gains 0.39 e)", "closest_of_those_metals": "In–In at 2.79 Å, against 3.14 in the perfect film"}, "film's_change": {"furthest_move": "In by 1.07 Å", "move_over_0.5_Å": "2 In, 1 Zn and 4 O", "bonds_broken": "2 In–O, 1 Ga–O and 1 Zn–O", "bonds_made": "2 In–O and 2 Zn–O"}, "atoms_within_3.5_Å_xyz": "In -0.80 1.30 0.67; In -0.77 -0.58 -1.40; O 1.26 -1.21 -2.05; O -1.04 -2.33 0.96; O 0.10 0.55 2.69; O 2.96 0.45 0.05; Zn 2.61 -1.45 -0.51; O -2.63 0.05 1.77; In -1.26 -1.19 2.69; O -2.92 0.06 -1.37; O 0.25 3.02 1.43; O 2.14 -2.36 1.16; O -0.78 0.42 -3.31; O 1.55 1.76 -2.51", "formation_energy_eV": {"r²SCAN": 2.78, "HSE06": 2.56, "DD-PBE0": 2.73, "HISS": 3.13, "HSE06, relaxed": 2.55}}], "level_(+2/0)_from_the_conduction_edge_eV": {"r²SCAN": 0.44, "HSE06": 0.21, "DD-PBE0": -0.28, "HISS": -0.13, "HSE06, relaxed": 0.19}, "methods_agree_on_its_sign": false, "notes": ["The defect was undone at 49 minima of charge +2, and gains of up to 0.20 eV were added back at 7 of all 559."], "run_times": ["rough r²SCAN relaxations of a search, in our DFT code, 117 runs (167 atoms): 79 to 1,187 s each on 4 vCPUs (AMD EPYC, Intel Xeon).", "relaxations with a learned potential, and not DFT, 2 runs (167 atoms): 85 s each on one shared H100.", "anneals by molecular dynamics, and relaxations with a learned potential, and not DFT, 2 runs (167 atoms): 308 to 311 s each on one shared H100.", "r²SCAN single points at the search's sites, with the search for lower states, in our DFT code (167 atoms): 105 s on one H100.", "r²SCAN single points at the search's sites, with the search for lower states, in our DFT code, 6 runs (167 atoms): 1,682 to 9,581 s each on 8 vCPUs (AMD EPYC, Intel Xeon).", "r²SCAN relaxation and single point, in our DFT code, 4 runs (167 to 168 atoms): 165 to 947 s each on 8 vCPUs (AMD EPYC, Intel Xeon).", "single points in HSE06, DD-PBE0, HISS, with the search for lower states, in our DFT code, 9 runs (167 atoms): 44 to 85 s each on one H100.", "HSE06 relaxation and single point, in our DFT code, 2 runs (167 atoms): 29 to 30 s each on one H100.", "single points in HSE06, DD-PBE0, HISS, with the search for lower states, in our DFT code (168 atoms): 46 s on one H200.", "HSE06 relaxation and single point, in our DFT code (168 atoms): 27 s on one H200.", "rough r²SCAN relaxations of a search, in our DFT code (168 atoms): 62 s on 8 vCPUs (AMD EPYC).", "single points in r²SCAN, HSE06, DD-PBE0, HISS, with the search for lower states, in our DFT code (168 atoms): 127 s on one H200.", "single points in HSE06, with the search for lower states, in our DFT code (168 atoms): 38 s on one H200.", "single points in HSE06, DD-PBE0, HISS, with the search for lower states, in our DFT code, 7 runs (167 atoms): 737 to 1,641 s each on 16 vCPUs (AMD EPYC, Intel Xeon).", "HSE06 relaxation and single point, in our DFT code (167 atoms): 394 s on 16 vCPUs (AMD EPYC).", "the whole cell's rough r²SCAN force constants, by finite differences, in our DFT code, 9 runs (167 atoms): 6,763 to 8,591 s each on 4 vCPUs (AMD EPYC).", "r²SCAN saddle search and single point, in our DFT code, 13 runs (167 atoms): 232 to 926 s each on 8 vCPUs (AMD EPYC, Intel Xeon).", "HSE06 saddle search and single point, in our DFT code, 5 runs (167 atoms): 30 to 39 s each on one H100.", "HSE06 saddle search and single point, in our DFT code, 6 runs (167 atoms): 776 to 1,432 s each on 16 vCPUs (AMD EPYC, Intel Xeon).", "the whole cell's rough r²SCAN force constants, by finite differences, in our DFT code, 5 runs (167 atoms): 125 to 239 s each on one H100.", "the molecule O₂ in each method, in our DFT code (2 atoms): 46 s on one H200."]}